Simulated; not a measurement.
{"formula": "C6H11O5N", "space_group": "P1", "property": "band gap under pressure", "method": {"name": "r²SCAN+rVV10, from cells of slightly less and more volume with the shape and atoms relaxed, at 0 K", "program": "dft", "known_error": "In our tests of r²SCAN on nine mostly stiff crystals without moments, the gap's dE/d ln V was on average 1.0 eV from the measured one and its dE/dP 7 meV per GPa, though a soft crystal's error per GPa can be many times that."}, "notes": ["Its molecules, chains or layers are only weakly bound to one another, so the modulus, and any slope per GPa, is rough.", "The remaining notes are on the crystal's structure and ground state.", "In a crystal of molecules, the gap in r²SCAN+rVV10 was typically 35 to 45% narrower than by G₀W₀ in our tests."], "values": {"gap_slope_with_pressure_meV_per_GPa": -61.5, "gap_slope_with_log_volume_eV": 1.38, "least_direct_gap_slope_with_log_volume_eV": 1.44, "hydrostatic_bulk_modulus_GPa": 22.5}, "structure": {"cell": {"a": 5.387, "b": 5.767, "c": 6.48, "alpha": 103.04, "beta": 104.6, "gamma": 103.73}, "sites": [["C", "1a", 0, 0, 0], ["C", "1a", 0.0159, 0.7896, 0.1052], ["C", "1a", 0.0889, 0.9239, 0.3574], ["C", "1a", 0.2344, 0.201, 0.3931], ["C", "1a", 0.5213, 0.2959, 0.5507], ["C", "1a", 0.7272, 0.0466, 0.9826], ["H", "1a", 0.0265, 0.9624, 0.8353], ["H", "1a", 0.1137, 0.3127, 0.451], ["H", "1a", 0.1988, 0.3868, 0.1423], ["H", "1a", 0.2226, 0.8413, 0.4537], ["H", "1a", 0.3107, 0.7489, 0.9755], ["H", "1a", 0.4104, 0.2189, 0.1358], ["H", "1a", 0.5149, 0.2795, 0.7146], ["H", "1a", 0.5901, 0.6603, 0.6689], ["H", "1a", 0.6389, 0.1808, 0.4925], ["H", "1a", 0.7812, 0.7469, 0.4334], ["H", "1a", 0.8206, 0.6445, 0.0468], ["O", "1a", 0.2135, 0.6768, 0.0677], ["O", "1a", 0.5215, 0.8699, 0.847], ["O", "1a", 0.6507, 0.5468, 0.5672], ["O", "1a", 0.7238, 0.2475, 0.1015], ["O", "1a", 0.8572, 0.9141, 0.4224], ["N", "1a", 0.2261, 0.2204, 0.1629]], "relaxed_in": "r²SCAN+rVV10", "starting_structure": "a measured one from the Crystallography Open Database"}, "ground_state": {"method": "r²SCAN+rVV10", "program": "dft", "energy_above_hull_meV_per_atom": 180, "band_gap_eV": 5.29, "magnetic_order": "none"}, "notes_on_the_results": {"notes": ["With 2% less and more volume (steps of 0.02 in ln V), and the shape and atoms relaxed, the pressure changes by +0.48 and −0.42 GPa, which is a bulk modulus of 22.5 GPa. Each 1% of volume changes a by 0.18%, b by 0.27% and c by 0.52%, and the angles too.", "The r²SCAN+rVV10 gap changes by −27 meV when squeezed and by +29 meV when stretched, so dE/d ln V is 1.38 eV and dE/dP is −61.5 meV per GPa.", "The least direct gap changes by −28 meV when squeezed and by +30 meV when stretched, so its dE/d ln V is 1.44 eV and its dE/dP is −63.8 meV per GPa."]}, "run_times": {"this_property": ["r²SCAN+rVV10 relaxation in a fixed cell, 11 runs (23 atoms, 245 k-points): from 16 s (1 step) to 71 s (9 steps) on 16 vCPUs, summing to 6.6 min.", "r²SCAN+rVV10 single point with band energies, 3 runs (23 atoms, 60 k-points): from 6 s (bands at 109 k-points) to 9 s (bands at 95 k-points) on 16 vCPUs (AMD EPYC), summing to 23 s.", "Together these used 1.9 vCPU-hours."]}}